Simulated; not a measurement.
{"step": "Ru(dmbd)(CO)3* → Ru(dmbd)(CO)2* + CO*", "covered_by": "O*, 8 in the cell, or 5.0 a nm²", "abbreviations": {"dmbd": "2,3-dimethylbutadiene, C6H10"}, "face": "Ru(0001)", "about": "Part of a network of reactions for the thermal atomic layer deposition of Ru on itself. The slab was cut from the crystal at rev-vdW-DF2's lattice (a = 2.711, c = 4.276 Å), and is 6.4 Å thick, with its lowest 50% of atoms held. In rev-vdW-DF2's tests of this slab with Cl, CO and an adatom, a finer k-mesh than the energies' moved an energy of adsorption by up to 0.01 eV (0.5%), a wider cell (where the site was the same) by 0.01 eV (0.6%), and more held layers by 0.07 eV (3.3%), where the percentages are of those energies' mean size.", "method": "Plane-wave PAW DFT in our DFT code. rev-vdW-DF2 made the structures and vibrations, from starts that learned potentials proposed, and r²SCAN+rVV10, optB88-vdW and RPBE are single points on those structures. optB88-vdW is close kin to rev-vdW-DF2, so their agreement shows little. RPBE has no dispersion, so it binds large fragments too weakly, to the slab and to each other. A star marks what is adsorbed. Energies are electronic, with no zero-point energy unless they say so. PET-MAD ran with D3 dispersion. The slab is Ru100, with its lowest 50 atoms held, in a cell of 1.59 nm² by 25 Å, with a dipole correction. Its k-mesh is 2×2 shifted for structures and 3×3 shifted for energies, which are extrapolated from a Gaussian smearing of 0.2 eV. Each energy had a search for lower electronic states. rev-vdW-DF2's also tested for a magnet, and the other methods have spin only where it found one. In a bond or a structure the slab's atoms are marked (s) and the layer's (l), and z is from the slab's highest atom under the layer alone. Atoms count as bonded within 1.22 times the sum of their covalent radii plus 0.1 Å, and hollows of different stacking aren't told apart. Wavenumbers are with the slab held still, so by the reduced mass the stretch of a bond to one of its atoms is too low, by up to about half where that atom is much the lighter. The layer is held still too, so the stretch of a heavy atom's bond to one of its light atoms can be several times too low. The layer's copies are spectators, and whatever the equation names is added to them. Every structure has that same count, which stay whole on the slab but are arranged anew, and its energy is taken against the layer alone, as its own search arranged it, which needn't be the lowest way. What is added can squeeze the spectators into the rest of a small cell, which can cost more than on a wide face at this coverage. Only a metal atom that is added, bare or in a complex, may bond to spectators, and not if one of its ligands is their like. Any other bond to one counts as another species, and so as another step. Whether such a layer would form, or last at a process's temperature, isn't tested here. Each reactant and product is at its lowest found, in a cell of its own with the whole layer. But Ru(dmbd)(CO)3* was sought by landing the free molecule, so a lower form may lie behind a barrier. A path may pass through such a form, and the values still count from the given one.", "the_layer_alone_in_rev-vdW-DF2": {"copies_by_their_bonds": {"O to 3 Ru": 8}}, "search": "The learned potential PET-MAD began 18 scans and 40 guesses with the bonds half made, tried tops in 64 further arrangements of the spectators, and refined the lowest. DFT tried 4 of its lowest paths, and a lower one may exist. Moves between sites, of the spectators too, are taken to be faster than the step.", "known_errors": ["Against 15 barriers of small molecules on Ru, Rh, Ir and NiAl, derived from measurements (three are those of functionals that match molecular beams, one of them RPBE), the mean absolute error was 0.41 eV (46% of the mean size) in rev-vdW-DF2, 0.50 (55%) in r²SCAN+rVV10, 0.35 (39%) in optB88-vdW and 0.16 (18%) in RPBE. On average rev-vdW-DF2 put the 7 from the gas 0.56 eV (77%) too low, the 5 splittings on the surface 0.29 eV (31%) too low and the 3 recombinations 0.28 eV (22%) too high. In rev-vdW-DF2, 29 differences between them of over 0.2 eV (0.87 on average) were 58% off, and 86% had the right sign. So rev-vdW-DF2 missed our pass mark (0.2 eV and 25%, with differences under 50% off and 85% right in sign). RPBE met it. Trends between faces are barely tested. No measured case had a halogen, a precursor or a large ligand, or was on Mo or a silicide.", "In all 26 whole reactions that were checked against tabulated enthalpies (of metal halides, carbonyls and RuO₄), all four methods put the way from the gaseous precursor to the film too far uphill, by a mean 1.6 to 1.9 eV a molecule (47% to 57% of the mean size). Their spread doesn't show this error, and how it's shared among the steps is unknown.", "That check is of clean faces. Among spectators only two values were checked, water's binding among O on Ru and CO's barrier to burning among O on Rh (with 0.44 of a layer, against the measured 0.5), and the mean absolute error was 0.18 eV (20% of the mean size) in rev-vdW-DF2, 0.33 (37%) in r²SCAN+rVV10, 0.18 (21%) in optB88-vdW and 0.27 (30%) in RPBE. These are too few for a pass.", "A lower arrangement may exist. A fragment that is no step's reactant has seldom had such a start.", "Of 161 random states and tops on covered faces, a search twice as long from another seed found one lower by over 0.1 eV for 29 (18%), by 1.12 eV at most, and only a higher one for 25. It found one for 1 of the 2 that had none.", "In 14 random cases with no spin in the narrower cells, VASP's r²SCAN+rVV10 gave the saddles' heights over their two ends within 0.008 eV of this program's on average (1.0% of their mean size), and 0.04 eV at worst."], "outcome": "The top is a saddle that was converged on DFT's forces, with a negative curvature along its mode. DFT relaxations from its two sides gave the structures before and after it. Those could stop at 0.05 eV/Å, so either may be a shelf and no true minimum.", "top_above_the_reactants_eV": {"covered": {"rev-vdW-DF2": 0.09, "r²SCAN+rVV10": 0.09, "optB88-vdW": 0.05, "RPBE": -0.01, "range": "0.10 eV, of values near zero (0.04 eV without RPBE)"}, "clean": {"rev-vdW-DF2": 0.2, "r²SCAN+rVV10": 0.17, "optB88-vdW": 0.27, "RPBE": -0.03}}, "top_above_the_free_molecule_eV": {"covered": {"rev-vdW-DF2": -2.93, "r²SCAN+rVV10": -3.42, "optB88-vdW": -2.71, "RPBE": -0.24, "range": "3.18 eV, 137% of their mean size (0.71 eV without RPBE)", "signs": "agree"}, "clean": {"rev-vdW-DF2": -3.56, "r²SCAN+rVV10": -4.22, "optB88-vdW": -3.36, "RPBE": -0.95}}, "rise_of_the_top_from_the_clean_face_eV": {"rev-vdW-DF2": 0.63, "r²SCAN+rVV10": 0.8, "optB88-vdW": 0.65, "RPBE": 0.71, "range": "0.17 eV, 24% of their mean size (0.17 eV without RPBE)", "signs": "agree"}, "entrance": "PET-MAD pressed the molecule through the layer onto the slab and lifted it off in several ways, and DFT relaxed only the highest point of the lowest one or two, with the height of its centre held and springs that keep its bonds from stretching far, which can raise it. A point whose layer then moved by over 0.8 Å is passed over, so the easiest way in may be lower. It lay 3.3 Å from the slab, and at -0.45 eV against the free molecule in rev-vdW-DF2. So no clear barrier over the gas was seen, but the potential may hide one further in.", "rates": {"about": "By transition-state theory, at kT/h over the highest in free energy of the top and the two sides, with no tunnelling, diffusion or count of equivalent paths. Where two fragments meet, a constant is per site, and is to be multiplied by both coverages. The adsorbate's atoms vibrate harmonically on a rigid slab, with imaginary modes and those under 50 cm⁻¹ raised to that, which understates the entropy of what is loosely bound. They leave out the layer's own vibrations and the entropy of its arrangements. The products apart have no energy here, so no rise to them is counted.", "°C": [200, 300, 400], "forward": {"rev-vdW-DF2_zero_point_change_to_the_top_eV": 0.0, "rev-vdW-DF2_prefactor_over_the_top_at_300_°C_per_s": "7.0e+12", "log10_rate_constant_per_s": {"rev-vdW-DF2": [11.9, 12.1, 12.3], "r²SCAN+rVV10": [12.0, 12.1, 12.3], "optB88-vdW": [12.3, 12.5, 12.5], "RPBE": [13.0, 13.0, 13.0], "range": [1.1, 0.9, 0.7], "range_without_RPBE": [0.4, 0.4, 0.2]}}, "from_the_gas": {"about": "Of an ideal gas that is trapped at every collision, and then either leaves or takes this step, on 15 sites a nm². It assumes a free way to where the path begins, which may be a ready hole in the layer, so the real chance may be orders of magnitude lower.", "collisions_per_site_and_s_at_10_Pa": [4900.0, 4500.0, 4100.0], "log10_chance_per_collision_if_the_way_in_is_free": {"rev-vdW-DF2": [0.0, 0.0, 0.0], "r²SCAN+rVV10": [0.0, 0.0, 0.0], "optB88-vdW": [0.0, 0.0, 0.0], "RPBE": [-5.4, -5.8, -6.1], "range": [5.4, 5.8, 6.1], "range_without_RPBE": [0.0, 0.0, 0.0]}}}, "in_rev-vdW-DF2": {"apart": {"Ru(dmbd)(CO)3*": "Ru to 3 Ru; C to 3 Ru (×3); O to 1 Ru (×3)"}, "along_the_path": {"before": {"eV_against_the_top_on_the_structures_mesh": -0.09, "parting_Ru1–C20_Å": 2.22, "bonded": "Ru to 3 Ru; C to 3 Ru (×3); O to 1 Ru (×3)"}, "top": {"eV_against_the_top_on_the_structures_mesh": 0.0, "parting_Ru1–C20_Å": 2.66, "bonded": "Ru to 3 Ru; C to 3 Ru (×3); O to 1 Ru (×2)"}, "after": {"eV_against_the_top_on_the_structures_mesh": -0.3, "parting_Ru1–C20_Å": 3.7, "bonded": "Ru to 3 Ru; C to 3 Ru (×2); O to 1 Ru (×2); C to 2 Ru"}}, "at_the_top": {"bonds_to_the_slab_Å": {"Ru1–Ru(s)": [2.68, 2.69, 2.93], "C18–Ru(s)": [2.13, 2.23, 2.27], "O19–Ru(s)": [2.18], "C20–Ru(s)": [1.94, 2.18, 2.5], "C22–Ru(s)": [2.1, 2.33, 2.43], "O23–Ru(s)": [2.22]}, "own_bonds_Å": {"Ru1–C2": 2.17, "Ru1–C5": 2.22, "C2–C5": 1.44, "C5–C6": 1.5, "Ru1–C10": 2.26, "C5–C10": 1.44, "Ru1–C11": 2.22, "C10–C11": 1.43, "C10–C14": 1.5, "Ru1–C18": 1.98, "C18–O19": 1.25, "C20–O21": 1.2, "Ru1–C22": 2.02, "C22–O23": 1.24}, "bader_charge_e": -0.95, "bader_charges_e": {"Ru1": 0.63, "C2": -0.1, "C5": -0.07, "C6": 0.03, "C10": -0.06, "C11": -0.14, "C14": 0.03, "C18": 0.45, "O19": -1.06, "C20": 0.59, "O21": -1.07, "C22": 0.47, "O23": -1.07}, "work_function_eV": {"the_layer_alone": 5.69, "with_it": 4.88}, "wavenumbers_cm-1": "95i 46 68 87 99 118 135 145 151 159 167 194 202 227 239 270 306 315 322 344 347 376 393 401 407 430 433 444 470 473 501 553 590 710 777 836 896 928 967 979 985 993 1008 1020 1172 1264 1329 1364 1368 1386 1422 1434 1435 1447 1456 1464 1472 1497 1672 2940 2941 3000 3013 3035 3036 3052 3073 3116 3119", "to_the_nearest_spectators_Å": ["C18–O(l) 2.96", "C20–O(l) 3.09", "O21–O(l) 3.48"], "structure_Å": "Ru1 0.00 0.00 2.18; C2 -1.14 0.57 3.94; H3 -0.89 1.61 4.16; H4 -2.21 0.36 3.91; C5 -0.27 -0.50 4.33; C6 -0.82 -1.80 4.86; H7 -0.79 -1.77 5.96; H8 -1.86 -1.93 4.55; H9 -0.25 -2.67 4.53; C10 1.13 -0.26 4.12; C11 1.49 0.97 3.51; H12 1.03 1.92 3.80; H13 2.52 1.06 3.14; C14 2.20 -1.26 4.45; H15 3.02 -1.22 3.71; H16 2.63 -0.97 5.43; H17 1.84 -2.29 4.53; C18 -0.29 1.84 1.51; O19 -0.40 2.98 2.01; C20 1.20 -2.28 1.52; O21 1.02 -3.07 2.41; C22 -1.71 -0.90 1.61; O23 -2.77 -1.34 2.07; Ru(s) -0.53 -1.40 -0.05; Ru(s) -1.81 1.00 0.10; Ru(s) 0.87 1.09 -0.11; Ru(s) -0.47 3.40 -0.13; Ru(s) 0.82 -3.68 -0.11; Ru(s) 2.17 -1.31 0.16; Ru(s) -3.22 -1.35 -0.10; O(l) -3.24 1.89 1.21; O(l) 3.69 -0.47 1.27; O(l) 3.45 -5.22 1.16"}}, "notes": ["Where a top lies below the reactants or the products, the barrier is only the rise to the higher of those."], "doubts": ["Some of these results are doubtful; see the notes after them."], "notes_on_the_results": {"doubts": ["Ru(dmbd)(CO)3* on the clean face has a ligand that touches its Ru only by another atom than the usual C, which is 2.70 Å away.", "In rev-vdW-DF2 1 of 4 starts of Ru(dmbd)(CO)3* on the clean face didn't stay as they were. The lowest of those became Ru(dmbd)(CO)2* + CO*, 0.15 eV above the given state, which may be short-lived."]}, "run_times": ["a search for a fragment's layers with the learned potential PET-MAD (137 atoms): 3,325 s on 16 vCPUs (AMD EPYC).", "anneals by molecular dynamics, and relaxations with a learned potential, and not DFT (108 atoms): 91 s on one shared H100.", "relaxations with a learned potential, and not DFT (108 atoms): 1 s on one shared H100.", "rev-vdW-DF2 relaxation of a slab in our DFT code, 4 runs (108 atoms): 76 to 169 s each on 16 vCPUs (AMD EPYC).", "rev-vdW-DF2 single point on a slab in our DFT code, with a search for lower electronic states, 4 runs (108 to 131 atoms): 48 to 1,036 s each on 16 vCPUs (AMD EPYC).", "a search for a fragment's poses with the learned potential PET-MAD (123 atoms): 978 s on 16 vCPUs (AMD EPYC).", "a search for a step's saddles with the learned potential PET-MAD, 2 runs (123 to 131 atoms): 1,082 to 1,497 s each on 16 vCPUs (AMD EPYC).", "a search for a fragment's poses among spectators with the learned potential PET-MAD (131 atoms): 1,073 s on 16 vCPUs (AMD EPYC).", "rev-vdW-DF2 search for a saddle and its ends in our DFT code, with the learned potential PET-MAD choosing the steps (131 atoms): 2,623 s on 16 vCPUs (AMD EPYC).", "r²SCAN+rVV10 single point on a slab in our DFT code, with a search for lower electronic states, 2 runs (108 to 131 atoms): 326 to 403 s each on 16 vCPUs (AMD EPYC).", "optB88-vdW single point on a slab in our DFT code, with a search for lower electronic states, 2 runs (108 to 131 atoms): 111 to 149 s each on 16 vCPUs (AMD EPYC).", "RPBE single point on a slab in our DFT code, with a search for lower electronic states, 2 runs (108 to 131 atoms): 74 to 84 s each on 16 vCPUs (AMD EPYC).", "rev-vdW-DF2 force constants of an adsorbate by finite differences in our DFT code, 4 runs (131 atoms): 1,054 to 1,962 s each on 16 vCPUs (AMD EPYC)."]}